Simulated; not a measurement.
{"material": "Pa-3 PdSb₂(111) on Fd-3m LaNi₂(111)", "family": "joints between two conductors", "design": {"substrate": "LaNi2", "film": "PdSb2", "fit": 1}, "method": "One abrupt interface between two stoichiometric slabs in vacuum, at 0 K, with the film strained to the substrate. Indices are on the axes of each space group's standard setting. Each crystal was relaxed beforehand in r²SCAN+rVV10 in VASP. The learned potential PET-MAD ranked its faces and endings, and with D3 chose the arrangement, and but for magnetic metals and some other magnets set the film's thinning and inner displacements and each slab's far face, which DFT holds as they are. r²SCAN+rVV10 in our DFT code (PAW, 480 eV, dipole correction) relaxed up to 6 Å on each side of the interface, and the same atoms of each slab alone, for up to three pairs of endings. The values are those of the pair with the highest work of separation less the cost of its two cuts, which is the potential's less what the bare slabs gain in DFT.", "check_against_measurements": {"summary": "The works were compared with published values for 30 pairs. The 6 pairs of solid elements, whose values rest on estimated surface energies, were 0.27 J/m² off (root mean square), but the 24 of a metal on a carbide, nitride or boride, mostly measured as liquid drops and then raised by 28% (the median by which the solid metals' calculated surface energies exceed their liquids' measured surface tensions), were 1.3 J/m² too high on average, and their differences hardly beat predicting none (1.15 against 1.26 J/m²). The work functions of 41 faces, nearly all of elements, were 0.31 eV off, and 0.11 eV too low on average. Works between other compounds, and the distance, are unchecked. About a fifth of the library was added after this comparison: most of its magnets, ordered alloys and semimetals, every crystal of over 24 atoms, and those with Pr, Nd or a noble gas.", "properties": {"work of separation": {"bar": "missed, with an error in a change of 1.18 J/m², against a bar of 0.45 and 1.44 for predicting no change", "least_change_taken_as_resolved": "1.45 J/m²"}, "contact potential": {"bar": "missed, with an error in a change of 0.41 eV, against a bar of 0.30 and 0.82 for predicting no change", "least_change_taken_as_resolved": "0.45 eV"}}}, "warnings": ["Nothing tests how far the two crystals would react in time, or whether this interface could be grown. Other faces, endings or oxygen contents can give very different values."], "caution": "Some of these results are doubtful; see the notes after them.", "substrate": {"formula": "LaNi2", "space_group": "Fd-3m", "lattice_lengths_A": [7.277, 7.277, 7.277], "face": "(111)", "cells_in_the_ending": 1, "outer_planes_before_relaxing": "La, Ni₃ at 1.6 Å", "on_the_relaxed_bare_face": "each element's outermost atom lies at a depth of 0.0 Å for La and 1.8 Å for Ni", "bare_work_function_eV": 2.59}, "film": {"formula": "PdSb2", "space_group": "Pa-3", "lattice_lengths_A": [6.495, 6.495, 6.495], "face": "(111)", "cells_in_the_ending": 1, "outer_planes_before_relaxing": "Sb, Pd₄ at 0.5 Å, Sb at 0.9 Å, Sb₃ at 1.9 Å", "on_the_relaxed_bare_face": "each element's outermost atom lies at a depth of 0.0 Å for Sb and 0.6 Å for Pd", "note": "The lattice lengths are the unstrained crystal's, and the bare levels the strained film's.", "bare_work_function_eV": 4.63}, "fit": "1 cell of PdSb₂(111) on 3 of LaNi₂(111), with [1-10] along [1-21], in 68.8 Å² and 102 atoms; the film is strained by −3.0% and −3.0% in the plane and +3.2% along its normal", "values": {"work_of_separation_J_per_m2": 3.26, "shortest_distance_across_A": 2.52, "contact_potential_eV": 2.05}, "standard_errors": {}, "definitions": {"work_of_separation_J_per_m2": "The energy to part the interface into two relaxed slabs, with the film still strained.", "shortest_distance_across_A": "The shortest distance between an atom of the substrate and one of the film.", "contact_potential_eV": "The film's work function less the substrate's, on the bare faces that join."}, "search": ["the learned potential PET-MAD, with D3's dispersion, relaxed 96 placings of 6 pairs of endings, and has a work of separation of 3.39 J/m² for this one", "LaNi₂ ends, before relaxing and in one cell of its face, in La, Ni₃ at 1.6 Å", "PdSb₂ ends, before relaxing and in one cell of its face, in Sb, Pd₄ at 0.5 Å, Sb at 0.9 Å, Sb₃ at 1.9 Å"], "other_endings": ["in the same DFT with LaNi₂ ending in Ni, La at 0.5 Å, Ni₃ at 2.1 Å and PdSb₂ ending in Pd₄, Sb at 0.5 Å, Sb₃ at 1.4 Å, Sb₃ at 2.3 Å, which ranks 0.30 J/m² behind: contact potential +1.20 eV and work of separation 3.04 J/m², with a bare work function of 3.36 eV for LaNi₂, a bare work function of 4.56 eV for PdSb₂ and Sb–Ni nearest across (its joined cell's furthest atom, of Pd, moved 2.58 Å; less sure, for a rearranged joined cell, a rearranged bare slab and the start of a reaction or of mixing)", "in the same DFT with PdSb₂ ending in Pd₄, Sb at 0.5 Å, Sb₃ at 1.4 Å, Sb₃ at 2.3 Å, which ranks 0.54 J/m² behind: contact potential +1.97 eV and work of separation 2.79 J/m², with a bare work function of 4.56 eV for PdSb₂ and Pd–Ni nearest across (its joined cell's furthest atom, of Pd, moved 3.39 Å; less sure, for a rearranged joined cell, a rearranged bare slab and the start of a reaction or of mixing)"], "bonding": "shortest distance across 2.52 Å (Sb–Ni, the film's atom first); contacts within 1.17 times their covalent radii and 0.7 Å of both atoms' shortest: Sb–Ni 8.7 per nm² at 2.52–2.56 Å, Pd–Ni 13.1 per nm² at 2.56–2.89 Å, Pd–La 17.4 per nm² at 3.00–3.64 Å, Sb–La 13.1 per nm² at 3.23–3.74 Å", "structure": {"cell_A": [[0.0, 8.912, 0.0], [-7.718, -4.456, 0.0], [0.0, 0.0, 40.96]], "symbols": "Ni La Ni Ni Ni La Ni La Ni Ni Ni La Ni La Ni Ni Ni La Ni La Ni Ni Ni La Ni La Ni Ni Ni La Ni La Ni Ni Ni La Ni La Ni Ni Ni La Ni La Ni Ni Ni La Ni La Ni Ni Ni La Sb Sb Sb Sb Sb Sb Sb Pd Pd Pd Pd Sb Sb Sb Sb Sb Sb Sb Sb Pd Pd Pd Pd Sb Sb Sb Sb Sb Sb Sb Sb Pd Pd Pd Pd Sb Sb Sb Sb Sb Sb Sb Sb Pd Pd Pd Pd Sb", "substrate_atoms": 54, "positions_from_the_learned_potential_A": [[-5.14, 2.98, 6.86], [-2.57, 1.48, 6.78], [-6.48, 3.74, 8.61], [-3.8, 3.74, 8.62], [-5.14, 1.42, 8.61], [-2.57, 1.48, 10.07], [-5.14, -0.0, 10.7], [-5.14, 2.96, 11.16], [-1.29, 0.74, 12.74], [-3.86, 0.74, 12.74], [-2.57, 2.97, 12.74], [-5.16, 2.97, 14.34], [-2.61, 1.5, 14.74], [-5.15, -0.02, 15.64], [-3.88, 2.25, 17.01], [-6.41, 2.24, 17.03], [-5.15, 4.44, 17.03], [-7.2, 4.13, 19.36], [-7.71, -1.48, 6.86], [-5.14, 5.94, 6.78], [-1.34, 3.74, 8.61], [-6.37, -0.72, 8.62], [-7.71, -3.03, 8.61], [-5.14, 5.93, 10.07], [-7.71, 4.45, 10.7], [-7.71, -1.49, 11.16], [-3.86, 5.2, 12.74], [-6.43, 5.2, 12.74], [-5.15, -1.49, 12.74], [-7.72, -1.49, 14.24], [-5.14, 5.9, 14.74], [-0.03, 0.01, 15.68], [-6.39, -2.32, 16.75], [-1.39, 2.26, 16.75], [-7.66, 0.1, 16.78], [-3.12, 4.18, 19.27], [-2.56, -1.48, 6.86], [-7.71, 1.48, 6.78], [-3.91, -0.72, 8.61], [-1.23, 8.2, 8.62], [-2.57, 5.88, 8.61], [-7.71, 1.48, 10.07], [-2.57, 4.45, 10.7], [-2.57, 7.42, 11.16], [-6.43, 0.74, 12.74], [-1.29, 5.2, 12.74], [-0.0, 7.43, 12.74], [-2.56, -1.47, 14.26], [-7.69, 1.51, 14.75], [-2.56, 4.47, 15.61], [-1.17, 6.67, 16.81], [-3.9, 6.59, 16.77], [-2.64, 0.1, 16.78], [-5.07, 0.62, 19.29], [-2.61, 4.17, 34.18], [-0.22, 0.01, 34.17], [-5.52, -0.3, 34.17], [-5.28, 4.95, 33.1], [-7.27, 1.76, 33.09], [-3.51, 1.62, 33.09], [-0.2, 2.77, 32.62], [-5.35, 2.78, 31.55], [-1.44, 0.54, 31.77], [-5.37, -1.63, 31.78], [-1.53, 4.96, 31.78], [-2.78, 7.23, 31.27], [-5.34, 0.51, 30.22], [-3.4, 3.92, 30.22], [-7.32, 3.89, 30.22], [-0.3, 4.98, 29.36], [-2.07, 1.6, 29.36], [-5.98, -2.71, 29.36], [-2.78, 7.23, 28.39], [-0.21, 2.78, 27.87], [-4.07, 5.0, 27.87], [-0.21, 7.23, 27.87], [-4.07, 0.55, 27.87], [-5.35, 2.77, 27.36], [-0.16, 0.56, 26.4], [-6.03, -0.53, 26.4], [-2.15, 3.85, 26.4], [-2.83, 0.54, 25.47], [-4.68, 6.08, 25.48], [-0.84, 6.16, 25.48], [-5.4, 2.8, 24.5], [-2.76, 7.21, 24.02], [-6.65, 0.52, 24.03], [-2.8, 2.8, 24.05], [-6.68, -3.85, 24.03], [-0.24, 2.82, 23.18], [-2.67, 5.01, 22.45], [-0.87, 8.36, 22.58], [-4.65, -0.51, 22.56], [-5.46, -3.1, 21.58], [-7.09, 1.66, 21.59], [-2.7, 1.56, 21.56], [-7.71, -1.46, 18.76], [-4.81, 3.22, 21.78], [-2.12, 1.28, 19.02], [-5.16, -2.49, 19.02], [-0.34, 5.7, 19.13], [-2.55, 7.42, 18.78]], "relaxed_positions_A": [[-5.14, 2.98, 6.86], [-2.57, 1.48, 6.78], [-6.48, 3.74, 8.61], [-3.8, 3.74, 8.62], [-5.14, 1.42, 8.61], [-2.57, 1.48, 10.07], [-5.14, -0.0, 10.7], [-5.14, 2.96, 11.16], [-1.29, 0.74, 12.74], [-3.86, 0.74, 12.74], [-2.57, 2.97, 12.74], [-5.18, 2.99, 14.34], [-2.62, 1.51, 14.78], [-5.15, -0.02, 15.6], [-3.88, 2.26, 16.97], [-6.42, 2.25, 16.99], [-5.15, 4.46, 17.01], [-7.19, 4.14, 19.41], [-7.71, -1.48, 6.86], [-5.14, 5.94, 6.78], [-1.34, 3.74, 8.61], [-6.37, -0.72, 8.62], [-7.71, -3.03, 8.61], [-5.14, 5.93, 10.07], [-7.71, 4.45, 10.7], [-7.71, -1.49, 11.16], [-3.86, 5.2, 12.74], [-6.43, 5.2, 12.74], [-5.15, -1.49, 12.74], [-7.73, -1.49, 14.25], [-5.14, 5.92, 14.78], [-0.03, 0.03, 15.7], [-6.38, -2.26, 16.79], [-1.37, 2.27, 16.79], [-7.69, 0.1, 16.8], [-3.11, 4.2, 19.3], [-2.56, -1.48, 6.86], [-7.71, 1.48, 6.78], [-3.91, -0.72, 8.61], [-1.23, 8.2, 8.62], [-2.57, 5.88, 8.61], [-7.71, 1.48, 10.07], [-2.57, 4.45, 10.7], [-2.57, 7.42, 11.16], [-6.43, 0.74, 12.74], [-1.29, 5.2, 12.74], [0.0, 7.43, 12.74], [-2.56, -1.46, 14.26], [-7.7, 1.52, 14.78], [-2.56, 4.49, 15.63], [-1.21, 6.68, 16.84], [-3.9, 6.63, 16.83], [-2.63, 0.08, 16.82], [-5.07, 0.66, 19.22], [-2.63, 4.11, 34.24], [-0.25, -0.05, 34.23], [-5.54, -0.36, 34.23], [-5.3, 4.89, 33.16], [-7.3, 1.7, 33.16], [-3.53, 1.57, 33.16], [-0.23, 2.72, 32.68], [-5.38, 2.72, 31.61], [-1.46, 0.48, 31.84], [-5.39, -1.69, 31.84], [-1.55, 4.9, 31.84], [-2.8, 7.17, 31.33], [-5.36, 0.46, 30.28], [-3.42, 3.86, 30.28], [-7.34, 3.83, 30.28], [-0.32, 4.92, 29.42], [-2.1, 1.54, 29.42], [-6.0, -2.77, 29.42], [-2.8, 7.17, 28.45], [-0.23, 2.72, 27.93], [-4.09, 4.95, 27.93], [-0.23, 7.18, 27.93], [-4.09, 0.49, 27.93], [-5.38, 2.72, 27.42], [-0.19, 0.5, 26.46], [-6.05, -0.59, 26.46], [-2.18, 3.79, 26.46], [-2.85, 0.48, 25.53], [-4.7, 6.02, 25.54], [-0.86, 6.11, 25.54], [-5.42, 2.77, 24.56], [-2.78, 7.14, 24.08], [-6.66, 0.5, 24.07], [-2.84, 2.73, 24.09], [-6.72, -3.91, 24.08], [-0.29, 2.78, 23.27], [-2.67, 4.95, 22.48], [-0.88, 8.27, 22.64], [-4.64, -0.54, 22.61], [-5.51, -3.09, 21.66], [-7.01, 1.64, 21.61], [-2.63, 1.58, 21.59], [-7.69, -1.45, 18.79], [-4.79, 3.22, 21.78], [-2.11, 1.29, 19.04], [-5.16, -2.49, 19.06], [-0.33, 5.74, 19.12], [-2.56, 7.43, 18.85]], "largest_force_eV_per_A": 0.023}, "notes_on_the_results": {"warnings": ["The joined cell has rearranged, moving an atom of Sb in PdSb₂ by 2.0 Å, and another search could end elsewhere.", "Alone, the slab of LaNi₂ has rearranged, moving an atom of La by 1.5 Å. Its bare levels are that slab's, and the work is measured against it.", "Alone, the slab of PdSb₂ has rearranged, moving an atom of Pd by 2.2 Å. Its bare levels are that slab's, and the work is measured against it."]}, "run_times": ["structure search with the learned potential PET-MAD and D3 (102 atoms): 269 s on 16 vCPUs (Intel Xeon).", "r²SCAN+rVV10 relaxation of a slab in our DFT code, 4 runs (48 to 102 atoms): 96 to 298 s each on 16 vCPUs (AMD EPYC).", "r²SCAN+rVV10 single point of a slab in our DFT code, 4 runs (48 to 102 atoms): 50 to 352 s each on 16 vCPUs (AMD EPYC).", "r²SCAN+rVV10 relaxation of a slab in our DFT code, 3 runs (54 to 102 atoms): 260 to 2,830 s each on 16 vCPUs (AMD EPYC, Intel Xeon).", "r²SCAN+rVV10 single point of a slab in our DFT code, 3 runs (54 to 102 atoms): 277 to 1,237 s each on 16 vCPUs (AMD EPYC)."]}